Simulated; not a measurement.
{"film": "amorphous Ga–Zn oxide (Ga:Zn = 1:5)", "defect": "one H in an oxygen vacancy", "method": "Plane-wave PAW DFT in VASP 6.6.1, with the potentials In_d, Ga_d_GW, Zn, O and H, at 450 eV, in a periodic amorphous cell of about 72 metal atoms, made self-consistent at the one k-point (¼, ¼, ¼). Each run begins with a rough one in PBEsol, which in a charged cell gives a BRMIX warning, as it starts from neutral atoms. Every run is a single point at a structure that r²SCAN relaxed in our DFT code, in a cell that a learned potential had quenched. A defect's structure is a minimum from a search about one site. It needn't be the lowest there, nor its charge the stable one. The cell has one defect for about 100 O, and a uniform background cancels any charge. Its O are matched to the perfect film's by the least movement, which also names any vacant site, and a distance from the defect is from the nearest of that site and its H. r²SCAN and LAK are meta-GGAs, and HSE06 is a screened hybrid. A quadrupole coupling, as NMR sees it, is C_Q = eQV_zz/h, where V_zz is the largest principal value in size of the electric field gradient at the nucleus, with the atoms at rest and no spin. η is that tensor's asymmetry, from 0 to 1, and near 1 the sign of C_Q means little. Q is 2.85783 for ²H, −25.58 for ¹⁷O, 772 for ¹¹⁵In, 107 for ⁷¹Ga and 122 for ⁶⁷Zn, in mb (Pyykkö, Mol. Phys. 116, 1328, 2018), the last good to 8%. The cores are frozen, so their polarisation is left out. The atoms described are any H, any hydroxyl's O, the nearest metal to any H on metal and, where electrons are trapped, the nearby metal or pair of metals whose spheres gain most s electrons in r²SCAN. Beside an H, those must also match the metals that hold the electrons in our DFT code. If that leaves no O or no metal, the most changed one is added, which is that within 4 Å whose 1s level the defect moves most, up or down. In, Ga and Zn count as bonded to O within 2.65, 2.35 and 2.5 Å, and to H within 2.45, 2.2 and 2.25, and H to O within 1.3.", "film's_making": "The film is modelled by 7 cubic, periodic and stoichiometric cells of 150 atoms, with no surface and no hydrogen of their own. A learned potential cooled each from a melt, at 30 K/ps from 1,900 to 700 K, at no pressure. Most compositions were cooled more slowly, but those like this one then tend to crystallise. 1 more of this film's cells was dropped for beginning to crystallise. r²SCAN relaxed the cells to zero pressure, though a cube keeps a shear stress of about 1 GPa, and aged them: it put a vacancy (neutral, and +2) or a proton at each O, or a hydride beside each metal atom, relaxed, undid that and relaxed again, and kept any form that was over 0.04 eV lower with no O–O or metal–metal bond. A wider search can still find lower ones. A sputtered or ALD film isn't made so, and its structure may differ.", "known_errors": "Against PySCF's r²SCAN with all electrons in 11 small molecules, the gradients at In, Ga and Zn were on average 10 to 12% too small with the usual potentials, and 2 to 4% with semicore ones, which free the next s and p shells. With either they were about 4% too small at O, and 3% too large at H. In four cells of amorphous InGaZnO₄, semicore potentials raised In's by 10%, Ga's by 9% and Zn's by 4%. No value here is corrected for that. In five defects' cells with the usual potentials, a cutoff of 600 eV or four k-points moved an element's in r²SCAN by under 1% on average. No larger cell was tried, and no second code has repeated a film.", "lab_check": "Against seven measured couplings of Zn, Ga and O in crystalline oxides and hydroxides, r²SCAN's median miss was 20%, which misses our bar of 15%, LAK's 20% and HSE06's 18%. r²SCAN's were 20 to 26% too small at three Ga, 43% at the one Zn, and up to 17% too large at three O. With semicore potentials, which we tried afterwards, its median miss was 18%. We found none at In or H, or in a film.", "series": "Quadrupole couplings: single H atoms in oxygen vacancies in amorphous Ga–Zn oxide (Ga:Zn = 1:5)", "cell": {"name": "cell 6, site 100", "atoms_with_no_defect": "Ga12 Zn60 O78", "side_Å": 12.24, "film's_density_g/cm³": 5.27}, "charge": "−1", "hydrogen_is": "H on metal", "metals_about_the_vacant_site_in_the_perfect_film": "GaZn3", "atoms_within_4_Å_of_the_defect_or_described_below,_by_their_numbers_in_this_cell,_xyz_in_Å": "the vacant site: -1.32 -1.42 1.30; H 149: 0.00 0.00 0.00; Zn 22: -0.90 -0.26 1.51; Ga 3: -2.75 -1.75 1.08; Zn 51: 0.01 -1.69 -0.62; Zn 30: -0.17 -2.82 2.14; O 145: 1.16 -2.10 0.99; Zn 56: 0.08 2.28 -1.31; O 84: -1.68 1.42 -1.57; O 139: -2.94 -3.07 -0.22; O 140: -1.15 -1.53 -2.14; O 130: 0.48 0.13 2.91; O 85: -3.89 -0.33 0.56; O 120: -1.78 1.56 1.80; O 86: 0.91 2.80 0.44; O 133: -1.44 -4.18 2.49; O 148: -3.95 -2.40 2.40; Zn 55: 2.07 -0.75 2.07; Ga 9: -1.33 0.15 -2.81; Zn 48: 0.05 2.27 2.17; O 83: 1.96 1.62 -1.99; Zn 40: -2.86 1.54 0.06; Zn 61: 2.63 1.97 -0.19; O 98: 3.17 0.49 1.01; Zn 38: 2.02 -0.32 -2.69; O 111: 0.43 -2.50 4.17; O 116: 2.90 -1.72 -1.40; Zn 25: -3.35 -4.25 2.56; O 104: 0.30 0.12 -3.69; Zn 63: -2.77 -2.46 -2.01; Ga 6: 0.39 -0.67 4.59; O 81: 0.60 -3.54 -1.28; Zn 43: -3.82 -1.61 4.19; Zn 14: 2.26 -3.19 -0.21; O 121: -3.12 0.19 4.45", "about_this_form": ["Its H is bonded as at charge +1, and metals nearby trap the two further electrons. Except in Ga-rich films with no In, such forms nearly always lie over their site's form at +1 in HSE06, even with the Fermi level at the conduction edge."], "nuclei": [{"nucleus": "²H of atom 149", "is": "an H on metal", "neighbours_(and_how_many_O_each_metal_has)": "Zn at 1.77 Å (2 O), Zn at 1.80 Å (3 O); nearest O at 2.60 and 2.70 Å", "C_Q_MHz": {"r²SCAN": -0.029, "LAK": -0.03, "HSE06": -0.031}, "η": {"r²SCAN": 0.65, "LAK": 0.64, "HSE06": 0.64}}, {"nucleus": "¹⁷O of atom 130", "is": "the most changed O within 4 Å", "neighbours_(and_how_many_O_each_metal_has)": "Ga at 1.86 Å (4 O), Zn at 2.00 Å (4 O), Zn at 2.01 Å (2 O), Zn at 2.31 Å (4 O)", "from_the_defect_Å": 2.87, "in_the_perfect_film": "Ga at 1.81 Å (4 O), Zn at 1.93 Å (4 O), Zn at 1.95 Å (4 O)", "moved_from_there_Å": 0.25, "in_the_perfect_film_in_r²SCAN": {"C_Q_MHz": 4.63, "η": 0.24}, "C_Q_MHz": {"r²SCAN": -3.37, "LAK": -3.21, "HSE06": -3.52}, "η": {"r²SCAN": 0.83, "LAK": 0.84, "HSE06": 0.8}}, {"nucleus": "⁶⁷Zn of atom 22", "is": "a metal with a share of the trapped electrons", "neighbours": "O at 2.01 and 2.04 Å; H at 1.77 Å; nearest metal Ga at 2.41 Å", "from_the_defect_Å": 1.25, "in_the_perfect_film": "O at 1.93, 1.94, 1.98 and 2.07 Å; nearest metal Zn at 2.81 Å", "moved_from_there_Å": 1.15, "s_electrons_gained_in_r²SCAN": 0.1, "in_the_perfect_film_in_r²SCAN": {"C_Q_MHz": 15.1, "η": 0.58}, "C_Q_MHz": {"r²SCAN": -14.7, "LAK": -15.4, "HSE06": -16.0}, "η": {"r²SCAN": 0.41, "LAK": 0.41, "HSE06": 0.42}}, {"nucleus": "⁷¹Ga of atom 3", "is": "a metal with a share of the trapped electrons", "neighbours": "O at 1.87, 1.89 and 1.89 Å; nearest metal Zn at 2.41 Å", "from_the_defect_Å": 1.49, "in_the_perfect_film": "O at 1.81, 1.82, 1.84 and 1.85 Å; nearest metal Zn at 2.85 Å", "moved_from_there_Å": 0.36, "s_electrons_gained_in_r²SCAN": 0.08, "in_the_perfect_film_in_r²SCAN": {"C_Q_MHz": 6.6, "η": 0.47}, "C_Q_MHz": {"r²SCAN": -16.7, "LAK": -17.9, "HSE06": -17.5}, "η": {"r²SCAN": 0.49, "LAK": 0.46, "HSE06": 0.49}}], "other_atoms_within_4_Å": {"columns": "the atom (and its neighbours), its distance from the defect in Å, C_Q in MHz in the perfect film in r²SCAN, the same here in r²SCAN, LAK and HSE06, and η here in r²SCAN", "rows": ["Zn 51 (3 O and 1 H, was 4 O) 1.80 41.9 49.2 50.4 49.9 0.31", "Zn 30 (4 O, was 5 O) 2.00 -24.9 -35.9 -36.3 -37.6 0.24", "O 145 (Zn4) 2.59 1.40 2.98 2.81 3.02 0.33", "Zn 56 (4 O) 2.63 -16.0 -17.0 -17.3 -17.6 0.90", "O 84 (GaZn2) 2.70 5.28 5.07 4.82 5.20 0.65", "O 139 (GaZn2) 2.77 4.20 4.52 4.23 4.74 0.72", "O 140 (GaZn2) 2.87 3.40 3.19 2.96 3.35 0.25", "O 85 (GaZn3) 2.89 1.47 -1.93 -1.80 -2.00 0.85", "O 120 (Zn4) 2.97 1.75 3.54 3.38 3.62 0.43", "O 86 (Zn4) 2.97 -1.82 -1.26 -1.12 -1.32 0.17", "O 133 (GaZn2) 3.00 3.38 3.80 3.51 3.96 0.06", "O 148 (GaZn3) 3.01 3.31 2.45 2.32 2.58 0.61", "Zn 55 (4 O) 3.02 10.4 11.0 11.3 11.3 0.30", "Ga 9 (4 O) 3.11 -15.1 -17.3 -17.4 -18.2 0.53", "Zn 48 (4 O) 3.14 29.8 31.2 32.0 32.0 0.61", "O 83 (Zn4) 3.23 1.81 -1.71 -1.63 -1.78 0.92", "Zn 40 (5 O) 3.25 -11.5 -13.2 -13.5 -13.6 0.68", "Zn 61 (4 O) 3.29 -11.3 13.3 13.5 13.5 0.72", "O 98 (GaZn3) 3.36 2.05 2.29 2.15 2.36 0.37", "Zn 38 (5 O) 3.38 -16.2 -14.9 -15.3 -15.4 0.41", "O 111 (GaZn3) 3.53 1.92 1.89 1.76 1.96 0.12", "O 116 (Zn4) 3.66 2.57 2.42 2.40 2.43 0.66", "Zn 25 (4 O) 3.70 24.9 22.0 22.5 22.4 0.44", "O 104 (GaZn3) 3.71 -1.95 -2.08 -1.99 -2.18 0.98", "Zn 63 (4 O) 3.76 20.8 26.9 27.4 27.5 0.13", "Ga 6 (4 O) 3.78 17.2 -13.6 -13.6 -14.4 0.92", "O 81 (Zn4) 3.81 2.40 -2.22 -2.12 -2.31 0.66", "Zn 43 (4 O) 3.83 18.3 26.1 26.7 26.6 0.29", "Zn 14 (4 O) 3.91 -13.0 -14.3 -14.6 -15.0 0.48", "O 121 (GaZn3) 3.97 3.11 4.79 4.56 4.89 0.32"]}, "run_times": ["r²SCAN ground state, with core levels and field gradients, in VASP, 2 runs (150 atoms): 452 to 637 s each on 16 vCPUs (AMD EPYC).", "LAK ground state, with core levels and field gradients, in VASP (150 atoms): 397 s on 16 vCPUs (Intel Xeon).", "HSE06 ground state, with core levels and field gradients, in VASP (150 atoms): 3,232 s on 16 vCPUs (AMD EPYC)."]}